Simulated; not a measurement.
{"formula": "KAmO4", "space_group": "C2/c", "property": "relaxed structure and formation energy", "method": {"name": "r²SCAN", "program": "dft", "known_error": "On compounds of Pa to Cm in our tests, with or without rVV10, it missed over 50 measured formation enthalpies by 0.07 to 0.08 eV per atom and 147 volumes by 2.2% on average."}, "notes": ["DFT took every step of the relaxation. No distortion of lower symmetry was looked for, except any that an order of spins or orbitals brings, so the crystal may be unstable against one.", "The values with spin–orbit coupling rest on a further run, with no atom moved and the spins started along c. All the others leave it out. With Pa to Cm we haven't tested the coupling's effect on the formation energy against measurement, and it can differ much between functionals and between programs.", "The hull is built from a list of measured and predicted phases of these elements, in the same method. Most of those were relaxed by a learned potential and then loosely by DFT, which in a few left the potential's cell as it was.", "In our tests the cohesive energies of Th to Cm missed by up to 1 eV per atom.", "The density takes Am's mass number as 243.", "A label such as O1 counts that element's sites, in the structure's order.", "The formation energy is relative to bcc K, distorted double hcp Am (antiferromagnetic in r²SCAN, unlike the real metal) and O₂ molecules.", "Rough estimates, from structures that learned potentials relaxed, put some other structures of this formula higher, and DFT didn't calculate them.", "Nearly all the compounds of Am from which the hull is built are copies of like elements' compounds, so a missing competing phase is likelier than usual.", "A partly filled 5f shell has several states in r²SCAN, and a calculation can end in one that is up to 0.1 eV per atom above the lowest, with another gap and another ranking of the magnetic orders. In our tests against measurement, r²SCAN bound trivalent americium too weakly, by about 0.8 eV for each Am atom, and tetravalent by 0.4. So it can make americium divalent where it really isn't.", "The moments on americium are the spins alone, without the orbital moment, which opposes the spin and is usually as large or larger. The real moments on americium, and their order, may be quite different, or they may vanish.", "Americium has no stable isotope, so this crystal is radioactive.", "Its gap is called direct or indirect in the zone of the magnetic cell, which is twice as large as the crystal's primitive cell and folds its bands. r²SCAN puts the filled 5f levels of americium too high and the empty ones too low, so the real gap may be much wider than r²SCAN's, as it was by 1.5 to 2 eV in our tests of three dioxides.", "With spin–orbit coupling a gap in r²SCAN is usually too narrow, so it needn't be nearer the real one than the gap without.", "r²SCAN can choose the wrong magnetic order, or give one to a crystal that really has none."], "caution": "Some of these results are doubtful; see the notes after them.", "values": {"formation_energy_eV_per_atom": -1.94, "energy_above_hull_meV_per_atom": 88, "cohesive_energy_eV_per_atom": 4.36, "band_gap_eV": 0.54, "gap_is_direct": false, "least_direct_gap_eV": 0.56, "density_g_per_cm3": 6.18, "volume_Å3_per_atom": 15.5, "magnetic_order": "antiferromagnetic", "kind_of_order_is_decided_in_this_method": false, "net_moment_μB_per_formula_unit": 0.0, "formation_energy_with_spin_orbit_eV_per_atom": -2.089, "band_gap_with_spin_orbit_eV": 0.37, "dimensions_of_bonding": 3, "is_polar": false, "nearest_neighbours_Å": {"Am–O": 1.78, "K–O": 2.7}, "neighbours": {"K": "8 O at 2.70 to 2.86 Å [2 more O at 3.55 Å]", "Am": "6 O (2 at 1.78, 2 at 2.03 and 2 at 2.26 Å, the nearest two 180° apart) [AmO₆ octahedron, uneven bonds, angles 85 to 95°]", "O1": "1 Am at 1.78 Å and 2 K at 2.70 and 2.85 Å", "O2": "2 Am at 2.03 and 2.26 Å (135° apart) and 2 K at 2.83 and 2.86 Å"}, "shortest_distances_of_other_pairs_Å": {"K–K": 3.63, "K–Am": 3.86, "Am–Am": 3.98}, "lowest_mixture_of_other_formulas": [{"formula": "K2AmO4", "space_group": "Pbam", "share_of_atoms": 0.583, "formation_energy_eV_per_atom": -2.143, "structure_is_by_analogy": true}, {"formula": "AmO2", "space_group": "Fm-3m", "share_of_atoms": 0.25, "formation_energy_eV_per_atom": -3.092}, {"formula": "O2", "space_group": "C2/m", "share_of_atoms": 0.167, "formation_energy_eV_per_atom": -0.028, "structure_is_from": "the Materials Project"}], "energy_above_that_mixture_meV_per_atom": 88}, "structure": {"cell": {"a": 12.598, "b": 5.487, "c": 5.759, "beta": 110.89}, "sites": [["K", "4e", 0, 0.201, 0.25], ["Am", "4c", 0.25, 0.25, 0], ["O", "8f", 0.1151, 0.3877, 0.9414], ["O", "8f", 0.1843, -0.0487, 0.1845]], "relaxed_in": "r²SCAN", "before_relaxation": {"source": "a guess, made by putting other elements into another crystal's structure, with its cell estimated from like compounds, by learned potentials and a fit to DFT's volumes", "space_group": "C2/c", "cell": {"a": 12.336, "b": 5.364, "c": 5.812, "beta": 104.39}, "sites": [["K", "4e", 0, 0.2158, 0.25], ["Am", "4c", 0.25, 0.25, 0], ["O", "8f", 0.1136, 0.3873, 0.9251], ["O", "8f", 0.1933, 0.0067, 0.1851]]}}, "notes_on_the_results": {"notes": ["Through its 6 O, Am shares corners with 4 Am (Am–O–Am 135°). That count leaves out K.", "The magnetic order is undecided, since the lowest states are too close to rank with confidence.", "Spin–orbit coupling changes the gap by at most a third, and on average narrows the direct gaps by under a third of the least one, so the bands are taken not to be inverted by it."]}, "run_times": {"relaxation_and_ground_state": ["r²SCAN single point, 9 runs (12 atoms): from 20 s (60 k-points, light settings) to 1.9 min (96 k-points, spin-polarised, light settings) on 4 vCPUs (Intel Xeon), summing to 9.9 min.", "r²SCAN single point, 33 runs (spin-polarised): from 14 s (12 atoms, 96 k-points, light settings) to 3.4 min (48 atoms, 32 k-points, light settings) on 16 vCPUs, summing to 27 min.", "r²SCAN relaxation, 2 runs (12 atoms, 96 k-points, spin-polarised): 28 s (2 steps) and 4.3 min (17 steps) on 16 vCPUs (Intel Xeon).", "r²SCAN single point with band energies, 4 runs (24 atoms, spin-polarised): from 39 s (40 k-points, bands at 15 k-points) to 1.9 min (120 k-points, bands at 38 k-points) on 16 vCPUs (Intel Xeon), summing to 5.8 min.", "r²SCAN+SOC single point with band energies, 2 runs (24 atoms, 40 k-points): 2.1 min (bands at 15 k-points) and 40 min (with a search for the band edges over many further k-points) on 16 vCPUs.", "Together these used 22 vCPU-hours."]}}